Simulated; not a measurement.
{"formula": "SrB2Se6", "space_group": "Cmc2_1", "property": "spin–orbit splittings at the band edges", "method": {"name": "r²SCAN with spin–orbit coupling", "program": "dft", "known_error": "In our tests on 11 semiconductors with no atom heavier than tellurium, r²SCAN's split-off energies were typically 5% under the measured ones (in Carrier and Wei, arXiv:cond-mat/0403409), while its gaps are usually too narrow, and its spin splittings have had only one test against measurement (Sakano et al., arXiv:1205.3005)."}, "notes": ["The bands, and so the gap, were made self-consistent with spin–orbit coupling, with no atom moved.", "Coordinates of k are in the reciprocal axes of the conventional cell.", "The remaining notes are on the crystal's structure and ground state.", "The gap in r²SCAN+rVV10 is typically 20 to 30% too narrow, by our tests."], "caution": "The crystal's structure or ground state is in some doubt; see the notes after the results.", "structure": {"cell": {"a": 12.31, "b": 6.878, "c": 10.429}, "sites": [["Sr", "4a", 0, 0.2133, 0], ["B", "8b", 0.1074, 0.2818, 0.4418], ["Se", "4a", 0, 0.1561, 0.3109], ["Se", "4a", 0, 0.3477, 0.5905], ["Se", "8b", 0.1776, 0.4858, 0.8547], ["Se", "8b", 0.2071, 0.0924, 0.531]], "relaxed_in": "r²SCAN+rVV10", "starting_structure": "a guess, made by putting other elements into another crystal's structure, and relaxing or resizing it with learned potentials"}, "values": {"r²SCAN_gap_without_the_coupling_eV": 2.04, "r²SCAN_gap_with_the_coupling_eV": 2.01, "valence_top_at": "near k = (0, 0.44, 0)", "conduction_bottom_at": "Γ", "valence_spin_splitting_meV": 46, "conduction_spin_splitting_meV": 0, "conduction_spin_splitting_coefficient_α_eV_Å": "under 0.05"}, "ground_state": {"method": "r²SCAN+rVV10", "program": "dft", "energy_above_hull_meV_per_atom": 17, "magnetic_order": "none"}, "notes_on_the_results": {"notes": ["Without the coupling, neither edge is a threefold level that lies clear of the other bands, so no split-off energy is given.", "Spins at the valence edge: the band's two branches lie 46 meV apart, with their spins along [1 0 0]. The edge is a valley away from the k-points at which time reversal makes them meet, so it has no linear coefficient. Of such points the band comes nearest to the edge at the zone-boundary point k = (0.5, 0.5, 0), 61 meV lower, near which its branches part by 2αk, with α of 0.66 eV Å roughly along [1 1 0] and next to nothing across it.", "Spins at the conduction edge: the band's two branches lie within 1 meV of each other. Near Γ they have no splitting that is linear in k, or one with a coefficient under 0.05 eV Å. The fit gives about 0.014, which is too small to be resolved here.", "The remaining notes are on the crystal's structure and ground state.", "Learned potentials relaxed some other structures of this formula and put them higher, and DFT didn't calculate them, so one may still be lower."]}, "run_times": {"this_property": ["r²SCAN single point, 2 runs (18 atoms): 17 s (24 k-points) and 46 s (108 k-points) on 4 vCPUs (AMD EPYC).", "r²SCAN single point with band energies (18 atoms, 24 k-points, bands at 45 k-points): 18 s on 16 vCPUs (AMD EPYC).", "r²SCAN single point with band energies (18 atoms, 24 k-points, bands at 21 k-points): 41 s on 4 vCPUs (AMD EPYC).", "r²SCAN+SOC single point with band energies (18 atoms, 24 k-points, with a search for the band edges over many further k-points): 2.1 min on 16 vCPUs (AMD EPYC).", "Together these used 46 vCPU-minutes."]}}